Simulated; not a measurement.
{"formula": "CaAu8Ga4", "space_group": "I4/mmm", "property": "Bader charges", "method": {"name": "r²SCAN, with Bader's analysis of the density", "program": "our DFT code", "known_error": "In our tests on over 100 crystals, our DFT code's and VASP's mean charges of an element differed by 0.01 e in the median, and by about 0.3 e at most, in perchlorates, where our DFT code's match a calculation with all the electrons."}, "notes": ["A Bader charge is not an oxidation state: in a salt it's usually smaller, and in an alloy it also counts how the atoms share the space.", "Our own script averages the atoms' charges, and gives any maximum of the density on a bond between two like atoms of a non-metal or metalloid to those atoms.", "Electrons between the atoms, as in an electride, count as an atom's unless the density has a maximum there.", "The values leave out spin–orbit coupling."], "values": {"mean_charges_e": {"Ca": 1.48, "Au": -0.5, "Ga": 0.63}, "mean_basin_volumes_Å3": {"Ca": 13.2, "Au": 21.3, "Ga": 12.6}}, "structure": {"cell": {"a": 9.143, "c": 5.597}, "sites": [["Ca", "2a", 0, 0, 0], ["Au", "8i", 0.3266, 0, 0], ["Au", "8j", 0.279, 0.5, 0], ["Ga", "8f", 0.25, 0.25, 0.25]], "relaxed_in": "r²SCAN", "starting_structure": "a calculated one from the Alexandria database"}, "ground_state": {"method": "r²SCAN", "program": "our DFT code", "energy_above_hull_meV_per_atom": 63, "magnetic_order": "none"}, "run_times": {"this_property": ["Our DFT code, r²SCAN single point with Bader charges (13 atoms, 384 k-points): 82 s on 4 vCPUs (Intel Xeon)."]}}